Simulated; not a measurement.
{"material": "monolayer PdSe₂ on MoSi₂(110)", "family": "contacts to monolayer semiconductors", "design": {"channel": "PdSe2", "contact": "MoSi2", "face": null}, "system": "monolayer PdSe₂ on MoSi₂(110)", "channel": "PdSe₂", "contact": "MoSi₂", "contact_structure": "C11b", "contact_face": "(110)", "method": "One unstrained sheet on a slab of the contact, relaxed in r²SCAN+rVV10 by our DFT code, with 0.1 eV of Gaussian smearing, from a structure that the learned potential PET-MAD had chosen and relaxed. The free sheet's HSE06 band edges, with spin–orbit shifts from r²SCAN in VASP, are placed by the electrostatic potential at the sheet's innermost atoms. The values are the cells' weighted mean.", "check_against_measurements": {"summary": "Against published spectra of 18 monolayers on clean conductors (such as those of Bruix et al.), hole barriers were 0.20 eV off (root mean square, and 0.64 at worst), and the change from one channel to another 0.13 eV off, while three monolayer transistors' electron barriers (Xing et al. and Liu et al.) were 0.16 to 0.63 eV under the calculated ones. The change from one contact to another is much less sure: in those spectra it was 0.23 eV off, no better than predicting no change (0.20), and in devices, mostly of thicker flakes that were calculated as one sheet, it was 0.34 eV off against 0.42, a gain that rests on one laboratory's series, with only 5 of 14 large calculated changes measured at half their size or more. One more measured contact gave no result, as its relaxation didn't settle. A later comparison, with one spectrum each of MoSSe, WSSe, PtTe₂, phosphorene, arsenene and PbI₂ (such as that of Sakano et al.), was worse: their hole barriers were 0.38 eV off (0.73 for phosphorene), and a change of channel 0.41 eV, against 0.73 for predicting none. Beyond those, only the dichalcogenides of Mo and W, PtSe₂, InSe and GaSe were compared. The other properties, the metallic compounds and most of the other contacts weren't.", "properties": {"electron barrier": {"bar": "missed, with an error of 0.23 eV in a change of contact in spectra, against 0.20 for predicting no change, though it met the bar in devices and, over all the spectra, for a change of channel", "least_change_taken_as_resolved": "0.45 eV"}, "hole barrier": {"bar": "missed, with an error of 0.23 eV in a change of contact in spectra, against 0.20 for predicting no change, though it met the bar in devices and, over all the spectra, for a change of channel", "least_change_taken_as_resolved": "0.45 eV"}}, "failed": {"a barrier's change between two contacts, against spectra": "an error in a change of 0.23 eV, against a bar of 0.40 and 0.20 for predicting no change, though it beat that against devices"}}, "limits": "This is an ideal, clean and static contact to an undoped sheet, unlike a metal that is evaporated straight onto one. The free sheet's edges are moved rigidly, which leaves out the contact's screening of the gap and the mixing of their states. Barriers read from transistors can be far lower. Only pure Fe, Co and Ni have spin, and no charge density wave is looked for, though a contact's free top layer can relax into one. The sheet can shift one thin slab's work function by up to about 0.3 eV.", "caution": "Some of these results are doubtful; see the notes after them.", "definitions": "The electron barrier is the sheet's conduction edge less the Fermi level, and the hole barrier the Fermi level less its valence edge. The spacing is between the two facing planes of atoms. The work of separation parts the two without letting either relax.", "free_sheet": {"structure": "pentagonal", "lattice_A": [5.642, 5.847], "ionisation_energy_eV": 5.971, "electron_affinity_eV": 3.726}, "values": {"electron_barrier_eV": 0.784, "hole_barrier_eV": 1.461, "work_function_of_slab_underside_eV": 4.171, "vacuum_level_change_on_adding_sheet_eV": 0.78, "rigid_work_of_separation_J_per_m2": 2.123, "spacing_between_outer_planes_A": 2.59}, "cells": [{"contact_thickness": "4 planes", "contact_strains": [0.0447, -0.0064], "area_A2": 164.92, "weight": 0.5, "values": {"electron_barrier_eV": 0.787, "hole_barrier_eV": 1.458, "work_function_of_slab_underside_eV": 4.18, "vacuum_level_change_on_adding_sheet_eV": 0.778, "rigid_work_of_separation_J_per_m2": 2.114, "spacing_between_outer_planes_A": 2.588}, "largest_force_eV_per_A": 0.034, "structure_from_learned_potential": {"cell_A": [[5.642, 5.847, 0.0], [-16.925, 11.693, 0.0], [0.0, 0.0, 25.133]], "symbols": ["Se", "Se", "Pd", "Pd", "Se", "Se", "Se", "Se", "Pd", "Pd", "Se", "Se", "Se", "Se", "Pd", "Pd", "Se", "Se", "Se", "Se", "Pd", "Pd", "Se", "Se", "Se", "Se", "Pd", "Pd", "Se", "Se", "Mo", "Mo", "Mo", "Mo", "Mo", "Mo", "Mo", "Mo", "Mo", "Si", "Si", "Si", "Si", "Si", "Si", "Si", "Si", "Si", "Si", "Si", "Si", "Si", "Si", "Si", "Si", "Si", "Si", "Mo", "Mo", "Mo", "Mo", "Mo", "Mo", "Mo", "Mo", "Mo", "Si", "Si", "Si", "Si", "Si", "Si", "Si", "Si", "Si", "Si", "Si", "Si", "Si", "Si", "Si", "Si", "Si", "Si", "Mo", "Mo", "Mo", "Mo", "Mo", "Mo", "Mo", "Mo", "Mo", "Si", "Si", "Si", "Si", "Si", "Si", "Si", "Si", "Si", "Si", "Si", "Si", "Si", "Si", "Si", "Si", "Si", "Si", "Mo", "Mo", "Mo", "Mo", "Mo", "Mo", "Mo", "Mo", "Mo", "Si", "Si", "Si", "Si", "Si", "Si", "Si", "Si", "Si", "Si", "Si", "Si", "Si", "Si", "Si", "Si", "Si", "Si"], "positions_A": [[-17.551, 17.677, 17.556], [-15.721, 20.478, 17.845], [-15.305, 18.33, 16.89], [-12.432, 21.262, 16.861], [-14.654, 21.867, 16.142], [-12.976, 18.899, 16.348], [-11.954, 11.835, 17.904], [-10.418, 14.717, 18.071], [-9.819, 12.581, 17.053], [-6.932, 15.513, 17.054], [-9.208, 16.162, 16.589], [-7.768, 13.436, 16.109], [-11.907, 17.615, 18.075], [-10.301, 20.681, 17.868], [-9.751, 18.401, 17.178], [-6.873, 21.28, 17.072], [-9.118, 21.94, 16.183], [-7.494, 19.046, 16.275], [-6.051, 5.886, 18.133], [-4.722, 8.702, 18.047], [-3.987, 6.622, 17.022], [-1.072, 9.528, 17.484], [-3.231, 10.491, 17.86], [-1.913, 7.608, 16.26], [-5.842, 11.27, 16.13], [-4.7, 14.675, 17.551], [-4.322, 13.149, 15.608], [-0.051, 14.611, 15.664], [-3.433, 16.243, 16.274], [-1.553, 12.716, 16.148], [-0.011, 0.011, 13.674], [1.314, 4.544, 13.728], [-3.14, 3.313, 13.729], [-1.854, 7.784, 13.726], [-6.3, 6.487, 13.754], [-5.063, 11.042, 13.783], [-9.4, 9.766, 13.771], [-8.133, 14.228, 13.697], [-12.574, 12.986, 13.75], [-14.417, 10.996, 13.693], [-13.09, 15.619, 13.695], [-0.563, 2.655, 13.717], [0.692, 7.182, 13.767], [-3.742, 5.893, 13.677], [-2.473, 10.374, 13.717], [-6.929, 9.096, 13.668], [-11.268, 7.874, 13.691], [-10.062, 12.351, 13.71], [-11.965, 10.409, 13.786], [-10.69, 14.942, 13.726], [1.826, 1.917, 13.697], [3.124, 6.556, 13.682], [-1.226, 5.208, 13.709], [-0.042, 9.766, 13.707], [-4.351, 8.465, 13.727], [-8.761, 7.116, 13.637], [-7.568, 11.663, 13.642], [-11.91, 15.266, 11.482], [0.627, 2.274, 11.482], [1.88, 6.821, 11.482], [-2.507, 5.522, 11.482], [-1.254, 10.069, 11.482], [-5.642, 8.77, 11.482], [-10.029, 7.471, 11.482], [-8.776, 12.018, 11.482], [-13.164, 10.719, 11.482], [-9.388, 14.613, 11.496], [-13.776, 13.313, 11.496], [4.402, 6.168, 11.496], [0.014, 4.868, 11.496], [-4.374, 3.569, 11.496], [-3.12, 8.116, 11.496], [-7.508, 6.817, 11.496], [-6.254, 11.365, 11.496], [-10.642, 10.065, 11.496], [-6.91, 13.97, 11.496], [-11.297, 12.671, 11.496], [-15.685, 11.372, 11.496], [2.493, 4.226, 11.496], [-1.895, 2.927, 11.496], [-0.641, 7.474, 11.496], [-5.029, 6.175, 11.496], [-3.775, 10.722, 11.496], [-8.163, 9.423, 11.496], [-12.537, 12.992, 9.256], [0.0, 0.0, 9.256], [1.254, 4.547, 9.256], [-3.134, 3.248, 9.256], [-1.88, 7.795, 9.256], [-6.268, 6.496, 9.256], [-5.015, 11.044, 9.256], [-9.403, 9.744, 9.256], [-8.149, 14.292, 9.256], [-10.015, 12.339, 9.218], [-14.403, 11.04, 9.218], [-13.149, 15.587, 9.218], [-0.612, 2.595, 9.218], [0.641, 7.142, 9.218], [-3.747, 5.843, 9.218], [-2.493, 10.39, 9.218], [-6.881, 9.091, 9.218], [-11.269, 7.792, 9.218], [-7.536, 11.697, 9.218], [-11.924, 10.398, 9.218], [-10.671, 14.945, 9.218], [1.866, 1.953, 9.218], [3.12, 6.5, 9.218], [-1.268, 5.201, 9.218], [-0.014, 9.748, 9.218], [-4.402, 8.449, 9.218], [-8.79, 7.15, 9.218], [-13.164, 10.719, 7.074], [-11.91, 15.266, 7.074], [0.627, 2.274, 7.074], [1.88, 6.821, 7.074], [-2.507, 5.522, 7.074], [-1.254, 10.069, 7.074], [-5.642, 8.77, 7.074], [-10.029, 7.471, 7.074], [-8.776, 12.018, 7.074], [-10.642, 10.065, 7.0], [-9.388, 14.613, 7.0], [-13.776, 13.313, 7.0], [4.402, 6.168, 7.0], [0.014, 4.868, 7.0], [-4.374, 3.569, 7.0], [-3.12, 8.116, 7.0], [-7.508, 6.817, 7.0], [-6.254, 11.365, 7.0], [-8.163, 9.423, 7.0], [-6.91, 13.97, 7.0], [-11.297, 12.671, 7.0], [-15.685, 11.372, 7.0], [2.493, 4.226, 7.0], [-1.895, 2.927, 7.0], [-0.641, 7.474, 7.0], [-5.029, 6.175, 7.0], [-3.775, 10.722, 7.0]]}, "structure_after_dft": {"cell_A": [[5.642, 5.847, 0.0], [-16.925, 11.693, 0.0], [0.0, 0.0, 25.133]], "symbols": ["Se", "Se", "Pd", "Pd", "Se", "Se", "Se", "Se", "Pd", "Pd", "Se", "Se", "Se", "Se", "Pd", "Pd", "Se", "Se", "Se", "Se", "Pd", "Pd", "Se", "Se", "Se", "Se", "Pd", "Pd", "Se", "Se", "Mo", "Mo", "Mo", "Mo", "Mo", "Mo", "Mo", "Mo", "Mo", "Si", "Si", "Si", "Si", "Si", "Si", "Si", "Si", "Si", "Si", "Si", "Si", "Si", "Si", "Si", "Si", "Si", "Si", "Mo", "Mo", "Mo", "Mo", "Mo", "Mo", "Mo", "Mo", "Mo", "Si", "Si", "Si", "Si", "Si", "Si", "Si", "Si", "Si", "Si", "Si", "Si", "Si", "Si", "Si", "Si", "Si", "Si", "Mo", "Mo", "Mo", "Mo", "Mo", "Mo", "Mo", "Mo", "Mo", "Si", "Si", "Si", "Si", "Si", "Si", "Si", "Si", "Si", "Si", "Si", "Si", "Si", "Si", "Si", "Si", "Si", "Si", "Mo", "Mo", "Mo", "Mo", "Mo", "Mo", "Mo", "Mo", "Mo", "Si", "Si", "Si", "Si", "Si", "Si", "Si", "Si", "Si", "Si", "Si", "Si", "Si", "Si", "Si", "Si", "Si", "Si"], "positions_A": [[-18.123, 17.354, 17.422], [-16.277, 20.186, 17.703], [-15.985, 18.123, 16.505], [-13.012, 21.091, 16.266], [-15.455, 21.855, 15.908], [-13.726, 18.777, 16.03], [-12.427, 11.382, 17.622], [-10.832, 14.355, 17.889], [-10.239, 12.189, 16.859], [-7.343, 15.165, 16.496], [-9.783, 15.69, 16.137], [-8.083, 12.881, 15.974], [-12.324, 17.329, 17.835], [-11.026, 20.233, 17.469], [-10.318, 18.022, 16.64], [-7.332, 20.992, 16.998], [-9.534, 21.691, 16.202], [-7.927, 18.794, 16.147], [-6.436, 5.686, 18.317], [-5.209, 8.47, 18.335], [-4.409, 6.49, 17.165], [-1.584, 9.375, 17.542], [-3.701, 10.27, 18.273], [-2.392, 7.478, 16.27], [-5.426, 11.108, 16.252], [-5.291, 14.432, 17.631], [-4.361, 13.24, 15.606], [-0.117, 14.474, 15.718], [-3.657, 15.819, 16.374], [-1.685, 12.58, 16.089], [0.052, 0.036, 13.699], [1.294, 4.535, 13.751], [-3.125, 3.262, 13.738], [-1.918, 7.766, 13.73], [-6.329, 6.437, 13.757], [-5.021, 11.004, 13.816], [-9.421, 9.762, 13.747], [-8.152, 14.274, 13.716], [-12.599, 13.012, 13.741], [-14.397, 11.029, 13.666], [-13.091, 15.632, 13.776], [-0.583, 2.602, 13.769], [0.625, 7.155, 13.87], [-3.765, 5.858, 13.714], [-2.515, 10.316, 13.72], [-6.946, 9.117, 13.729], [-11.299, 7.882, 13.696], [-10.121, 12.323, 13.791], [-11.99, 10.381, 13.851], [-10.712, 14.924, 13.832], [1.834, 1.939, 13.702], [3.2, 6.482, 13.74], [-1.236, 5.177, 13.75], [-0.086, 9.702, 13.813], [-4.392, 8.404, 13.745], [-8.756, 7.143, 13.675], [-7.545, 11.649, 13.79], [-11.91, 15.266, 11.52], [0.627, 2.274, 11.52], [1.88, 6.821, 11.52], [-2.507, 5.522, 11.52], [-1.254, 10.069, 11.52], [-5.642, 8.77, 11.52], [-10.029, 7.471, 11.52], [-8.776, 12.018, 11.52], [-13.164, 10.719, 11.52], [-9.388, 14.613, 11.53], [-13.776, 13.313, 11.53], [4.402, 6.168, 11.53], [0.014, 4.868, 11.53], [-4.374, 3.569, 11.53], [-3.12, 8.116, 11.53], [-7.508, 6.817, 11.53], [-6.254, 11.365, 11.53], [-10.642, 10.065, 11.53], [-6.91, 13.97, 11.53], [-11.297, 12.671, 11.53], [-15.685, 11.372, 11.53], [2.493, 4.226, 11.53], [-1.895, 2.927, 11.53], [-0.641, 7.474, 11.53], [-5.029, 6.175, 11.53], [-3.775, 10.722, 11.53], [-8.163, 9.423, 11.53], [-12.537, 12.992, 9.291], [0.0, 0.0, 9.291], [1.254, 4.547, 9.291], [-3.134, 3.248, 9.291], [-1.88, 7.795, 9.291], [-6.268, 6.496, 9.291], [-5.015, 11.044, 9.291], [-9.403, 9.744, 9.291], [-8.149, 14.292, 9.291], [-10.015, 12.339, 9.254], [-14.403, 11.04, 9.254], [-13.149, 15.587, 9.254], [-0.612, 2.595, 9.254], [0.641, 7.142, 9.254], [-3.747, 5.843, 9.254], [-2.493, 10.39, 9.254], [-6.881, 9.091, 9.254], [-11.269, 7.792, 9.254], [-7.536, 11.697, 9.254], [-11.924, 10.398, 9.254], [-10.671, 14.945, 9.254], [1.866, 1.953, 9.254], [3.12, 6.5, 9.254], [-1.268, 5.201, 9.254], [-0.014, 9.748, 9.254], [-4.402, 8.449, 9.254], [-8.79, 7.15, 9.254], [-13.164, 10.719, 7.104], [-11.91, 15.266, 7.104], [0.627, 2.274, 7.104], [1.88, 6.821, 7.104], [-2.507, 5.522, 7.104], [-1.254, 10.069, 7.104], [-5.642, 8.77, 7.104], [-10.029, 7.471, 7.104], [-8.776, 12.018, 7.104], [-10.642, 10.065, 7.036], [-9.388, 14.613, 7.036], [-13.776, 13.313, 7.036], [4.402, 6.168, 7.036], [0.014, 4.868, 7.036], [-4.374, 3.569, 7.036], [-3.12, 8.116, 7.036], [-7.508, 6.817, 7.036], [-6.254, 11.365, 7.036], [-8.163, 9.423, 7.036], [-6.91, 13.97, 7.036], [-11.297, 12.671, 7.036], [-15.685, 11.372, 7.036], [2.493, 4.226, 7.036], [-1.895, 2.927, 7.036], [-0.641, 7.474, 7.036], [-5.029, 6.175, 7.036], [-3.775, 10.722, 7.036]]}}, {"contact_thickness": "5 planes", "contact_strains": [0.0447, -0.0064], "area_A2": 164.92, "weight": 0.5, "values": {"electron_barrier_eV": 0.782, "hole_barrier_eV": 1.463, "work_function_of_slab_underside_eV": 4.163, "vacuum_level_change_on_adding_sheet_eV": 0.782, "rigid_work_of_separation_J_per_m2": 2.132, "spacing_between_outer_planes_A": 2.592}, "largest_force_eV_per_A": 0.019, "structure_from_learned_potential": {"cell_A": [[5.642, 5.847, 0.0], [-16.925, 11.693, 0.0], [0.0, 0.0, 27.576]], "symbols": ["Se", "Se", "Pd", "Pd", "Se", "Se", "Se", "Se", "Pd", "Pd", "Se", "Se", "Se", "Se", "Pd", "Pd", "Se", "Se", "Se", "Se", "Pd", "Pd", "Se", "Se", "Se", "Se", "Pd", "Pd", "Se", "Se", "Mo", "Mo", "Mo", "Mo", "Mo", "Mo", "Mo", "Mo", "Mo", "Si", "Si", "Si", "Si", "Si", "Si", "Si", "Si", "Si", "Si", "Si", "Si", "Si", "Si", "Si", "Si", "Si", "Si", "Mo", "Mo", "Mo", "Mo", "Mo", "Mo", "Mo", "Mo", "Mo", "Si", "Si", "Si", "Si", "Si", "Si", "Si", "Si", "Si", "Si", "Si", "Si", "Si", "Si", "Si", "Si", "Si", "Si", "Mo", "Mo", "Mo", "Mo", "Mo", "Mo", "Mo", "Mo", "Mo", "Si", "Si", "Si", "Si", "Si", "Si", "Si", "Si", "Si", "Si", "Si", "Si", "Si", "Si", "Si", "Si", "Si", "Si", "Mo", "Mo", "Mo", "Mo", "Mo", "Mo", "Mo", "Mo", "Mo", "Si", "Si", "Si", "Si", "Si", "Si", "Si", "Si", "Si", "Si", "Si", "Si", "Si", "Si", "Si", "Si", "Si", "Si", "Mo", "Mo", "Mo", "Mo", "Mo", "Mo", "Mo", "Mo", "Mo", "Si", "Si", "Si", "Si", "Si", "Si", "Si", "Si", "Si", "Si", "Si", "Si", "Si", "Si", "Si", "Si", "Si", "Si"], "positions_A": [[-12.07, 17.764, 18.403], [-11.035, 21.182, 19.787], [-10.585, 19.659, 17.861], [-6.355, 21.09, 17.947], [-9.738, 22.731, 18.529], [-7.897, 19.194, 18.399], [-7.11, 12.508, 19.817], [-5.286, 15.339, 20.069], [-4.87, 13.174, 19.177], [-1.98, 16.104, 19.044], [-4.2, 16.735, 18.386], [-2.576, 13.749, 18.581], [-6.828, 18.281, 20.443], [-5.558, 21.059, 20.411], [-4.766, 19.029, 19.32], [-1.918, 21.941, 19.811], [-4.033, 22.787, 20.576], [-2.703, 20.029, 18.525], [-1.385, 6.652, 20.134], [0.115, 9.527, 20.256], [0.763, 7.388, 19.278], [3.653, 10.326, 19.29], [1.366, 10.972, 18.818], [2.845, 8.222, 18.374], [-1.38, 12.444, 20.239], [0.156, 15.479, 20.03], [0.764, 13.22, 19.322], [3.646, 16.105, 19.28], [1.393, 16.798, 18.447], [3.064, 13.858, 18.501], [-0.057, -0.008, 16.044], [1.254, 4.573, 16.023], [-3.12, 3.186, 15.954], [-1.923, 7.791, 16.0], [-6.264, 6.503, 15.92], [-4.96, 11.044, 15.974], [-9.412, 9.817, 15.995], [-8.139, 14.29, 15.984], [-12.57, 12.984, 16.003], [-14.403, 11.02, 15.972], [-13.207, 15.603, 15.94], [-0.617, 2.686, 15.961], [0.59, 7.158, 15.987], [-3.755, 5.803, 15.953], [-2.433, 10.425, 15.967], [-6.833, 9.146, 15.983], [-11.226, 7.83, 16.046], [-10.011, 12.394, 15.939], [-11.967, 10.418, 15.978], [-10.644, 14.943, 15.99], [1.891, 1.918, 15.891], [3.086, 6.473, 15.911], [-1.317, 5.214, 16.065], [-0.036, 9.741, 15.992], [-4.442, 8.425, 15.963], [-8.766, 7.207, 15.968], [-7.496, 11.712, 15.991], [-11.91, 15.266, 13.739], [0.627, 2.274, 13.739], [1.88, 6.821, 13.739], [-2.507, 5.522, 13.739], [-1.254, 10.069, 13.739], [-5.642, 8.77, 13.739], [-10.029, 7.471, 13.739], [-8.776, 12.018, 13.739], [-13.164, 10.719, 13.739], [-9.388, 14.613, 13.757], [-13.776, 13.313, 13.757], [4.402, 6.168, 13.757], [0.014, 4.868, 13.757], [-4.374, 3.569, 13.757], [-3.12, 8.116, 13.757], [-7.508, 6.817, 13.757], [-6.254, 11.365, 13.757], [-10.642, 10.065, 13.757], [-6.91, 13.97, 13.757], [-11.297, 12.671, 13.757], [-15.685, 11.372, 13.757], [2.493, 4.226, 13.757], [-1.895, 2.927, 13.757], [-0.641, 7.474, 13.757], [-5.029, 6.175, 13.757], [-3.775, 10.722, 13.757], [-8.163, 9.423, 13.757], [-12.537, 12.992, 11.502], [0.0, 0.0, 11.502], [1.254, 4.547, 11.502], [-3.134, 3.248, 11.502], [-1.88, 7.795, 11.502], [-6.268, 6.496, 11.502], [-5.015, 11.044, 11.502], [-9.403, 9.744, 11.502], [-8.149, 14.292, 11.502], [-10.015, 12.339, 11.486], [-14.403, 11.04, 11.486], [-13.149, 15.587, 11.486], [-0.612, 2.595, 11.486], [0.641, 7.142, 11.486], [-3.747, 5.843, 11.486], [-2.493, 10.39, 11.486], [-6.881, 9.091, 11.486], [-11.269, 7.792, 11.486], [-7.536, 11.697, 11.486], [-11.924, 10.398, 11.486], [-10.671, 14.945, 11.486], [1.866, 1.953, 11.486], [3.12, 6.5, 11.486], [-1.268, 5.201, 11.486], [-0.014, 9.748, 11.486], [-4.402, 8.449, 11.486], [-8.79, 7.15, 11.486], [-13.164, 10.719, 9.26], [-11.91, 15.266, 9.26], [0.627, 2.274, 9.26], [1.88, 6.821, 9.26], [-2.507, 5.522, 9.26], [-1.254, 10.069, 9.26], [-5.642, 8.77, 9.26], [-10.029, 7.471, 9.26], [-8.776, 12.018, 9.26], [-10.642, 10.065, 9.227], [-9.388, 14.613, 9.227], [-13.776, 13.313, 9.227], [4.402, 6.168, 9.227], [0.014, 4.868, 9.227], [-4.374, 3.569, 9.227], [-3.12, 8.116, 9.227], [-7.508, 6.817, 9.227], [-6.254, 11.365, 9.227], [-8.163, 9.423, 9.227], [-6.91, 13.97, 9.227], [-11.297, 12.671, 9.227], [-15.685, 11.372, 9.227], [2.493, 4.226, 9.227], [-1.895, 2.927, 9.227], [-0.641, 7.474, 9.227], [-5.029, 6.175, 9.227], [-3.775, 10.722, 9.227], [-8.149, 14.292, 7.081], [-12.537, 12.992, 7.081], [0.0, 0.0, 7.081], [1.254, 4.547, 7.081], [-3.134, 3.248, 7.081], [-1.88, 7.795, 7.081], [-6.268, 6.496, 7.081], [-5.015, 11.044, 7.081], [-9.403, 9.744, 7.081], [-11.269, 7.792, 7.0], [-10.015, 12.339, 7.0], [-14.403, 11.04, 7.0], [-13.149, 15.587, 7.0], [-0.612, 2.595, 7.0], [0.641, 7.142, 7.0], [-3.747, 5.843, 7.0], [-2.493, 10.39, 7.0], [-6.881, 9.091, 7.0], [-8.79, 7.15, 7.0], [-7.536, 11.697, 7.0], [-11.924, 10.398, 7.0], [-10.671, 14.945, 7.0], [1.866, 1.953, 7.0], [3.12, 6.5, 7.0], [-1.268, 5.201, 7.0], [-0.014, 9.748, 7.0], [-4.402, 8.449, 7.0]]}, "structure_after_dft": {"cell_A": [[5.642, 5.847, 0.0], [-16.925, 11.693, 0.0], [0.0, 0.0, 27.576]], "symbols": ["Se", "Se", "Pd", "Pd", "Se", "Se", "Se", "Se", "Pd", "Pd", "Se", "Se", "Se", "Se", "Pd", "Pd", "Se", "Se", "Se", "Se", "Pd", "Pd", "Se", "Se", "Se", "Se", "Pd", "Pd", "Se", "Se", "Mo", "Mo", "Mo", "Mo", "Mo", "Mo", "Mo", "Mo", "Mo", "Si", "Si", "Si", "Si", "Si", "Si", "Si", "Si", "Si", "Si", "Si", "Si", "Si", "Si", "Si", "Si", "Si", "Si", "Mo", "Mo", "Mo", "Mo", "Mo", "Mo", "Mo", "Mo", "Mo", "Si", "Si", "Si", "Si", "Si", "Si", "Si", "Si", "Si", "Si", "Si", "Si", "Si", "Si", "Si", "Si", "Si", "Si", "Mo", "Mo", "Mo", "Mo", "Mo", "Mo", "Mo", "Mo", "Mo", "Si", "Si", "Si", "Si", "Si", "Si", "Si", "Si", "Si", "Si", "Si", "Si", "Si", "Si", "Si", "Si", "Si", "Si", "Mo", "Mo", "Mo", "Mo", "Mo", "Mo", "Mo", "Mo", "Mo", "Si", "Si", "Si", "Si", "Si", "Si", "Si", "Si", "Si", "Si", "Si", "Si", "Si", "Si", "Si", "Si", "Si", "Si", "Mo", "Mo", "Mo", "Mo", "Mo", "Mo", "Mo", "Mo", "Mo", "Si", "Si", "Si", "Si", "Si", "Si", "Si", "Si", "Si", "Si", "Si", "Si", "Si", "Si", "Si", "Si", "Si", "Si"], "positions_A": [[-11.704, 17.61, 18.504], [-11.561, 20.946, 19.867], [-10.626, 19.736, 17.856], [-6.38, 20.984, 17.966], [-9.928, 22.338, 18.62], [-7.962, 19.098, 18.351], [-7.466, 12.16, 19.668], [-5.619, 14.989, 19.952], [-5.328, 12.927, 18.753], [-2.358, 15.895, 18.518], [-4.796, 16.657, 18.153], [-3.065, 13.577, 18.298], [-7.072, 18.041, 20.536], [-5.814, 20.806, 20.601], [-5.032, 18.838, 19.403], [-2.208, 21.722, 19.783], [-4.322, 22.609, 20.528], [-3.013, 19.823, 18.515], [-1.772, 6.2, 19.874], [-0.187, 9.17, 20.169], [0.421, 7.01, 19.133], [3.314, 9.989, 18.744], [0.866, 10.498, 18.421], [2.573, 7.707, 18.24], [-1.675, 12.14, 20.094], [-0.367, 15.045, 19.721], [0.332, 12.828, 18.897], [3.321, 15.802, 19.258], [1.123, 16.498, 18.447], [2.732, 13.607, 18.394], [-0.008, -0.037, 16.062], [1.234, 4.569, 15.998], [-3.135, 3.221, 15.958], [-1.942, 7.82, 15.989], [-6.213, 6.536, 15.947], [-4.973, 11.034, 16.0], [-9.391, 9.763, 15.984], [-8.183, 14.265, 15.978], [-12.596, 12.936, 15.998], [-14.425, 10.972, 15.973], [-13.216, 15.611, 15.984], [-0.643, 2.686, 15.952], [0.54, 7.131, 16.036], [-3.738, 5.828, 15.925], [-2.429, 10.443, 16.028], [-6.851, 9.101, 16.024], [-11.281, 7.81, 16.124], [-10.032, 12.359, 15.967], [-11.997, 10.358, 16.072], [-10.659, 14.901, 16.001], [1.901, 1.943, 15.927], [3.109, 6.458, 16.045], [-1.338, 5.185, 16.112], [-0.047, 9.735, 16.094], [-4.433, 8.435, 15.954], [-8.707, 7.142, 16.001], [-7.502, 11.677, 16.002], [-11.91, 15.266, 13.771], [0.627, 2.274, 13.771], [1.88, 6.821, 13.771], [-2.507, 5.522, 13.771], [-1.254, 10.069, 13.771], [-5.642, 8.77, 13.771], [-10.029, 7.471, 13.771], [-8.776, 12.018, 13.771], [-13.164, 10.719, 13.771], [-9.388, 14.613, 13.781], [-13.776, 13.313, 13.781], [4.402, 6.168, 13.781], [0.014, 4.868, 13.781], [-4.374, 3.569, 13.781], [-3.12, 8.116, 13.781], [-7.508, 6.817, 13.781], [-6.254, 11.365, 13.781], [-10.642, 10.065, 13.781], [-6.91, 13.97, 13.781], [-11.297, 12.671, 13.781], [-15.685, 11.372, 13.781], [2.493, 4.226, 13.781], [-1.895, 2.927, 13.781], [-0.641, 7.474, 13.781], [-5.029, 6.175, 13.781], [-3.775, 10.722, 13.781], [-8.163, 9.423, 13.781], [-12.537, 12.992, 11.526], [0.0, 0.0, 11.526], [1.254, 4.547, 11.526], [-3.134, 3.248, 11.526], [-1.88, 7.795, 11.526], [-6.268, 6.496, 11.526], [-5.015, 11.044, 11.526], [-9.403, 9.744, 11.526], [-8.149, 14.292, 11.526], [-10.015, 12.339, 11.524], [-14.403, 11.04, 11.524], [-13.149, 15.587, 11.524], [-0.612, 2.595, 11.524], [0.641, 7.142, 11.524], [-3.747, 5.843, 11.524], [-2.493, 10.39, 11.524], [-6.881, 9.091, 11.524], [-11.269, 7.792, 11.524], [-7.536, 11.697, 11.524], [-11.924, 10.398, 11.524], [-10.671, 14.945, 11.524], [1.866, 1.953, 11.524], [3.12, 6.5, 11.524], [-1.268, 5.201, 11.524], [-0.014, 9.748, 11.524], [-4.402, 8.449, 11.524], [-8.79, 7.15, 11.524], [-13.164, 10.719, 9.291], [-11.91, 15.266, 9.291], [0.627, 2.274, 9.291], [1.88, 6.821, 9.291], [-2.507, 5.522, 9.291], [-1.254, 10.069, 9.291], [-5.642, 8.77, 9.291], [-10.029, 7.471, 9.291], [-8.776, 12.018, 9.291], [-10.642, 10.065, 9.257], [-9.388, 14.613, 9.257], [-13.776, 13.313, 9.257], [4.402, 6.168, 9.257], [0.014, 4.868, 9.257], [-4.374, 3.569, 9.257], [-3.12, 8.116, 9.257], [-7.508, 6.817, 9.257], [-6.254, 11.365, 9.257], [-8.163, 9.423, 9.257], [-6.91, 13.97, 9.257], [-11.297, 12.671, 9.257], [-15.685, 11.372, 9.257], [2.493, 4.226, 9.257], [-1.895, 2.927, 9.257], [-0.641, 7.474, 9.257], [-5.029, 6.175, 9.257], [-3.775, 10.722, 9.257], [-8.149, 14.292, 7.108], [-12.537, 12.992, 7.108], [0.0, 0.0, 7.108], [1.254, 4.547, 7.108], [-3.134, 3.248, 7.108], [-1.88, 7.795, 7.108], [-6.268, 6.496, 7.108], [-5.015, 11.044, 7.108], [-9.403, 9.744, 7.108], [-11.269, 7.792, 7.038], [-10.015, 12.339, 7.038], [-14.403, 11.04, 7.038], [-13.149, 15.587, 7.038], [-0.612, 2.595, 7.038], [0.641, 7.142, 7.038], [-3.747, 5.843, 7.038], [-2.493, 10.39, 7.038], [-6.881, 9.091, 7.038], [-8.79, 7.15, 7.038], [-7.536, 11.697, 7.038], [-11.924, 10.398, 7.038], [-10.671, 14.945, 7.038], [1.866, 1.953, 7.038], [3.12, 6.5, 7.038], [-1.268, 5.201, 7.038], [-0.014, 9.748, 7.038], [-4.402, 8.449, 7.038]]}}], "notes_on_the_results": {"notes": ["in the first cell, the atoms of the sheet's lowest plane lie from 2.16 to 4.52 Å over the contact's top plane, and the barriers are means over places that differ by up to 0.47 eV", "in the second cell, the atoms of the sheet's lowest plane lie from 2.15 to 4.52 Å over the contact's top plane, and the barriers are means over places that differ by up to 0.44 eV", "a bond in the sheet has changed by over 10%, so the barriers only say where the free sheet's edges would lie"]}, "run_times": ["starting structure from the learned potential PET-MAD, 2 runs (138 to 165 atoms): 167 to 187 s each on 16 vCPUs (AMD EPYC).", "r²SCAN+rVV10 relaxation in our DFT code, 2 runs (138 to 165 atoms): 2,417 to 3,295 s each on 60 vCPUs (AMD EPYC, Intel Xeon).", "r²SCAN+rVV10 single point in our DFT code, 2 runs (138 to 165 atoms): 194 to 248 s each on 60 vCPUs (AMD EPYC, Intel Xeon).", "r²SCAN+rVV10 single points on the whole and its two parts in our DFT code, 2 runs (138 to 165 atoms): 317 to 421 s each on 60 vCPUs (AMD EPYC)."]}